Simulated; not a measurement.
{"formula": "DyRh2Si2", "space_group": "I4/mmm", "property": "orbital make-up of the electronic states", "method": {"name": "r²SCAN, with Löwdin's projections of the states", "program": "our DFT code", "known_error": "In our tests on 61 crystals, our DFT code and VASP agreed within 0.05 eV on a centre and 1 point on a share nine times in ten, but another choice of orbitals often changes a share by 10 to 60% of itself, and typically moves a centre by 0.1 eV, or by 0.3 for an early metal's d and 0.7 for a metal's p."}, "notes": ["Our DFT code projects the states on free atoms' orbitals, made orthogonal by Löwdin's method, and our own script averages over energy, so counts and shares are approximate.", "A shell's centre is the mean energy of the middle 80% of its filled states, over all its element's atoms, and its marks are the means around their 10% and 90% points. Its count includes its share of the bonds, so a formally empty shell has one too.", "Energies are from the Fermi level, and states are counted down to −12 eV, or −17 for Dy 5d and Si 3p. A shell may have gaps between its marks, so its centre is a mean and needn't be a level. Weight in a distant band can pull a mark far out, and the centre too.", "Densities of states are of both spins, and are converged to about 5%, except beside narrow peaks and in dips. Those at the Fermi level are averaged over about 0.1 eV, so beside a steep edge they take in its tail.", "The rest of the states lies in shells that aren't named, such as most elements' outer s, or in no orbital, as between the atoms. Most metals' empty p shells aren't projected on, so their neighbours' counts and shares take in part of that weight.", "The d shell of Dy is wide enough to take in part of the neighbours' states, so its weight in the filled states and at the Fermi level can be too high.", "The remaining notes are on the crystal's structure and ground state.", "Dy is calculated as trivalent, with its 4f electrons held in the core, so their moment and levels are left out. Its PAW file is pslibrary's, regenerated with an added f projector that was set by agreement with VASP."], "values": {"filled_shells": {"Dy 5d": {"electrons_per_atom": 2.1, "centre_eV": -3.0, "lower_mark_eV": -8.1, "upper_mark_eV": -0.4}, "Rh 4d": {"electrons_per_atom": 8.4, "centre_eV": -3.48, "lower_mark_eV": -5.7, "upper_mark_eV": -1.6}, "Si 3p": {"electrons_per_atom": 2.8, "centre_eV": -4.05, "lower_mark_eV": -6.7, "upper_mark_eV": -1.2}}, "states_at_the_fermi_level_per_eV_per_atom": 0.43, "mean_states_per_eV_per_atom_in_ranges_from_the_fermi_level": {"−1.5 to 0 eV": 0.42, "−0.3 to 0 eV": 0.39, "0 to 0.3 eV": 0.39, "0 to 1.5 eV": 0.47}, "shares_at_the_fermi_level_percent": {"Rh 4d": 36, "Dy 5d": 31, "Si 3p": 23, "the rest": 10}, "states_at_the_fermi_level_per_eV_per_atom_of_its_element": {"Dy 5d": 0.67, "Rh 4d": 0.39, "Si 3p": 0.24}}, "structure": {"cell": {"a": 4.034, "c": 9.937}, "sites": [["Dy", "2a", 0, 0, 0], ["Rh", "4d", 0, 0.5, 0.25], ["Si", "4e", 0, 0, 0.3778]], "relaxed_in": "r²SCAN", "starting_structure": "a calculated one from the Materials Project"}, "ground_state": {"method": "r²SCAN", "program": "our DFT code", "energy_above_hull_meV_per_atom": 0, "magnetic_order_without_4f_moments": "none"}, "notes_on_the_results": {"notes": ["Within 1.5 eV of the Fermi level the density of states, per eV and atom and averaged over about 0.1 eV, is highest (0.66) at −1.40 eV. Within 1.5 eV of the Fermi level it is lowest (0.32) at −0.35 eV."]}, "run_times": {"this_property": ["Our DFT code, r²SCAN single point with density of states (5 atoms, 10×10×10 k-mesh, 18×18×18 k-mesh for the density of states): 57 s on 4 vCPUs (AMD EPYC)."]}}